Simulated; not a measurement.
{"formula": "GdAgGe", "space_group": "P-62m", "property": "magnetic ground state among collinear orders", "method": {"name": "r²SCAN", "program": "dft", "known_error": "On compounds whose moments are Gd's in our tests, it told rightly whether a magnet has a net moment or is an antiferromagnet in 74 of 88, and gave a net moment to 14 of the 68 antiferromagnets. Its competing phases and elements may have used one too. Put on one zero, their energies agreed within 0.13 meV per atom in nine of ten, but about one magnetic run in fifty ended in another state."}, "notes": ["The moments are spins alone, and a site's is that within a sphere whose radius is about 0.4 of its atom's shortest bond.", "A label such as Ge2 counts that element's sites, in the structure's order.", "r²SCAN can choose the wrong magnetic order in a metal."], "caution": "Some of these results are doubtful; see the notes after them.", "structure": {"cell": {"a": 7.19, "c": 4.241}, "sites": [["Gd", "3f", 0.4153, 0, 0], ["Ag", "3g", 0.7502, 0, 0.5], ["Ge", "1a", 0, 0, 0], ["Ge", "2d", "1/3", "2/3", 0.5]], "relaxed_in": "r²SCAN", "starting_structure": "a measured one from the Crystallography Open Database"}, "values": {"magnetic_order": "antiferromagnetic", "kind_of_order_is_decided_in_this_method": false, "net_moment_μB_per_formula_unit": 0.0, "site_moments_μB": {"Gd": [7.09, -7.09], "Ge2": [0.07, -0.07, 0.02, -0.02]}, "list_of_orders": [{"order": "the ground state's order (spins opposed in 1/3 of the Gd–Gd pairs at 3.75 Å, none at 4.24 Å and 2/3 at 5.17 Å)", "energy_meV_per_magnetic_atom": -10.0}, {"order": "spins opposed in 2/3 of the Gd–Gd pairs at 3.75 Å, none at 4.24 Å and 2/3 at 5.17 Å", "energy_meV_per_magnetic_atom": -7.5}, {"order": "spins opposed in 2/3 of the Gd–Gd pairs at 3.75 Å, none at 4.24 Å and none at 5.17 Å", "energy_meV_per_magnetic_atom": -5.8}, {"order": "spins opposed in 1/3 of the Gd–Gd pairs at 3.75 Å, all at 4.24 Å and 2/3 at 5.17 Å", "energy_meV_per_magnetic_atom": -3.2}, {"order": "parallel spins", "energy_meV_per_magnetic_atom": 0}]}, "measured": ["The measured magnetic order is antiferromagnetic, by magnetic susceptibility and heat capacity, on a single crystal, at low temperature (Ram et al., arXiv:2401.15464, 2024).", "A real order can be non-collinear, or repeat over a longer distance than any of the few arrangements that are calculated."], "ground_state": {"method": "r²SCAN", "program": "dft", "energy_above_hull_meV_per_atom": 0}, "notes_on_the_results": {"notes": ["By their coarse meshes of k-points, the list's energies can be several meV off.", "Learned potentials relaxed some other structures of this formula and put them higher, and DFT didn't calculate them, so one may still be lower.", "The magnetic order is undecided, since the lowest states are too close to rank with confidence. One of them has a net moment of 2.4 μB per formula unit, and the values are for another. Spins are opposed in 1/3 of the Gd–Gd pairs at 3.75 Å and in none at 4.24 Å. The spins form (100) layers 1.1 to 2.6 Å apart, three up and three down.", "This is the lowest state found from nine collinear starts. The list's distances and energies, per Gd, are from rougher runs with fewer k-points, on the structure relaxed from parallel spins. With the full k-points, and relaxed only where that promised a gain, this state lies 11.0 meV per Gd below parallel spins. Relaxing this order promised next to no gain, so its structure is the one to which the parallel start relaxed. The list leaves out further states, from −3.0 up."]}}